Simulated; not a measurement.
{"formula": "Fe7Ir", "space_group": "Im-3m", "property": "Bader charges", "method": {"name": "r²SCAN, with Bader's analysis of the density", "program": "our DFT code", "known_error": "In our tests on over 100 crystals, our DFT code's and VASP's mean charges of an element differed by 0.01 e in the median, and by about 0.3 e at most, in perchlorates, where our DFT code's match a calculation with all the electrons."}, "notes": ["Sites are numbered by element in the order of the structure's list, and are given only where an element's atoms differ by 0.05 e or more.", "A Bader charge is not an oxidation state: in a salt it's usually smaller, and in an alloy it also counts how the atoms share the space.", "Our own script averages the atoms' charges, and gives any maximum of the density on a bond between two like atoms of a non-metal or metalloid to those atoms.", "Electrons between the atoms, as in an electride, count as an atom's unless the density has a maximum there.", "The values leave out spin–orbit coupling.", "The remaining notes are on the crystal's structure and ground state.", "The magnetic orders were compared without spin–orbit coupling, which is strong on Ir, and can change which is lowest.", "r²SCAN can give a metal moments that are too large, or that the real one lacks, and can choose the wrong order."], "structure": {"cell": {"a": 5.806}, "sites": [["Fe", "6b", 0, 0.5, 0.5], ["Fe", "8c", 0.25, 0.25, 0.25], ["Ir", "2a", 0, 0, 0]], "relaxed_in": "r²SCAN", "starting_structure": "a calculated one, made by putting other elements into a structure from the Materials Project or the Crystallography Open Database and relaxing it with the learned potential PET-OMat"}, "values": {"mean_charges_e": {"Fe": 0.18, "Ir": -1.29}, "charges_of_unlike_sites_e": {"Fe1": 0.12, "Fe2": 0.23}, "mean_basin_volumes_Å3": {"Fe": 11.3, "Ir": 18.5}}, "ground_state": {"method": "r²SCAN", "program": "our DFT code", "energy_above_hull_meV_per_atom": 0, "magnetic_order": "ferromagnetic"}, "run_times": {"this_property": ["Our DFT code, r²SCAN single point with Bader charges (8 atoms, 10×10×10 k-mesh, spin-polarised): 35 s on 4 vCPUs (AMD EPYC)."]}}